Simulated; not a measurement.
{"formula": "CuIrF6", "space_group": "C2/c", "property": "relaxed structure and formation energy", "method": {"name": "r²SCAN", "program": "Our DFT code, and our DFT code for spin–orbit coupling, in r²SCAN's locally collinear form", "known_error": "On oxides and halides in our tests, it missed measured formation enthalpies by 0.07 eV per atom and volumes by 1% on average. Its competing phases and elements may have used any of our builds. Put on one zero, their energies agreed within 0.13 meV per atom in nine of ten, but about one magnetic run in fifty ended in another state."}, "notes": ["A learned potential took the relaxation's first steps, and DFT finished it. No distortion of lower symmetry was looked for, except any that an order of spins or orbitals brings, so the crystal may be unstable against one.", "The values with spin–orbit coupling rest on a further run, with no atom moved and the spins started along c. All the others leave it out. In our tests on six compounds, our DFT code and VASP differed by 0.01 eV per atom on average in the coupling's effect on the formation energy.", "The hull is built from a list of measured and predicted phases of these elements, in the same method. Most of those were relaxed by a learned potential and then loosely by DFT, which in a few left the potential's cell as it was.", "In our tests the cohesive energies of 22 transition metals missed by 0.4 eV per atom on average, and a compound carries its elements' errors in proportion.", "A label such as F1 counts that element's sites, in the structure's order.", "The formation energy is relative to fcc Cu, fcc Ir and F₂ molecules.", "The magnetic orders were compared without spin–orbit coupling, which is strong on Ir, and can change which is lowest.", "r²SCAN can choose the wrong magnetic order, or give one to a crystal that really has none."], "caution": "Some of these results are doubtful; see the notes after them.", "structure": {"cell": {"a": 4.867, "b": 8.532, "c": 9.318, "beta": 93.46}, "sites": [["Cu", "4e", 0, 0.3413, 0.25], ["Ir", "4a", 0, 0, 0], ["F", "8f", 0.1587, 0.1597, 0.1249], ["F", "8f", 0.1774, 0.1633, 0.6254], ["F", "8f", 0.1855, 0.4937, 0.1155]], "relaxed_in": "r²SCAN", "before_relaxation": {"source": "a calculated one from the Alexandria database", "space_group": "P-31c", "cell": {"a": 4.979, "c": 9.386}, "sites": [["Cu", "2c", "1/3", "2/3", 0.25], ["Ir", "2b", 0, 0, 0], ["F", "12i", 0.0066, 0.3239, 0.1211]]}}, "values": {"formation_energy_eV_per_atom": -1.726, "energy_above_hull_meV_per_atom": null, "cohesive_energy_eV_per_atom": 3.76, "band_gap_eV": 0.24, "gap_is_direct": false, "least_direct_gap_eV": 0.27, "density_g_per_cm3": 6.36, "volume_Å3_per_atom": 12.07, "magnetic_order": "ferromagnetic", "kind_of_order_is_decided_in_this_method": true, "net_moment_μB_per_formula_unit": 2.0, "formation_energy_with_spin_orbit_eV_per_atom": -1.756, "band_gap_with_spin_orbit_eV": 0.41, "dimensions_of_bonding": 3, "is_polar": false, "nearest_neighbours_Å": {"Cu–F": 1.9, "Ir–F": 1.92}, "neighbours": {"Cu": "6 F (2 at 1.90, 2 at 2.05 and 2 at 2.11 Å) [CuF₆ octahedron, uneven bonds, angles 86 to 101°]", "Ir": "6 F (4 at 1.92 and 2 at 1.98 Å) [IrF₆ octahedron]", "F1": "1 Ir at 1.92 Å and 1 Cu at 2.11 Å (Ir–F–Cu 135°)", "F2": "1 Cu at 1.90 Å and 1 Ir at 1.98 Å (Cu–F–Ir 131°)", "F3": "1 Ir at 1.92 Å and 1 Cu at 2.05 Å (Ir–F–Cu 139°)"}, "shortest_distances_of_other_pairs_Å": {"Cu–Ir": 3.54}, "lowest_mixture_of_other_formulas": [{"formula": "CuF2", "space_group": "P2_1/c", "share_of_atoms": 0.375, "formation_energy_eV_per_atom": -1.833, "structure_is_from": "the Materials Project"}, {"formula": "IrF3", "space_group": "R-3c", "share_of_atoms": 0.333, "formation_energy_eV_per_atom": -1.534, "structure_is_from": "the Materials Project"}, {"formula": "IrF6", "space_group": "Pnma", "share_of_atoms": 0.292, "formation_energy_eV_per_atom": -1.634, "structure_is_from": "the Materials Project"}], "energy_above_that_mixture_meV_per_atom": -51}, "notes_on_the_results": {"notes": ["The crystal's relaxation began in space group P-31c with 16 atoms in the primitive cell, and didn't keep that symmetry.", "Through its 6 F, Cu shares corners with 6 Ir. Through its 6 F, Ir shares corners with 6 Cu.", "The band gap is indirect, from a point near k = (0.16, 0.37, 0.28) to a point near k = (0.18, 1, −0.02). Both edges of the gap belong to the minority spin. The least direct gap within one spin lies at a point near k = (0, 0.79, 0). Here k is in the reciprocal axes of the conventional cell.", "Without a U, the gap in r²SCAN of a compound with moments on an open d shell can be several times too narrow.", "The two runs' gaps are 0.45 eV with the coupling and 0.29 eV without it, and the gap that is given adds that change to the ground state's own. With the coupling, single spins ended up to 56° from their starting order and axis, so its changes include that.", "With spin–orbit coupling, Ir's spin density can point many ways within each atom, and r²SCAN has no unique form for that. The run with it takes the locally collinear form, which follows the spin's direction at each point. The gap and Ir's spin can depend strongly on that choice, and on the code. The projected form, which is our DFT code's default and takes only the spin along one axis, tends to give narrower gaps, and the multicollinear form wider ones. None is known to be the most accurate. We haven't tested this form's energies or densities of states against another code."]}, "run_times": {"relaxation_and_ground_state": ["The learned potential PET-MAD, first guess at the structure, which DFT may not use (16 atoms): 16 s on 4 vCPUs (AMD EPYC).", "Our DFT code, r²SCAN single point, 6 runs (16 atoms): from 10 s (144 k-points, light settings) to 25 s (144 k-points, spin-polarised, light settings) on 4 vCPUs (AMD EPYC), summing to 1.7 min.", "Our DFT code, r²SCAN single point, 15 runs (spin-polarised): from 11 s (16 atoms, 144 k-points, light settings) to 6.0 min (32 atoms, 384 k-points) on 16 vCPUs, summing to 18 min.", "Our DFT code, r²SCAN relaxation, 6 runs (spin-polarised): from 22 s (16 atoms, 256 k-points, 7 steps) to 9.6 min (64 atoms, 192 k-points, 8 steps) on 16 vCPUs (AMD EPYC), summing to 21 min.", "Our DFT code, r²SCAN relaxation (64 atoms, 192 k-points, spin-polarised, 2 steps): 5.2 min on 32 vCPUs (AMD EPYC).", "Our DFT code, r²SCAN single point with band energies, 2 runs (16 atoms, 256 k-points, spin-polarised): 28 s (bands at 70 k-points) and 34 s (bands at 206 k-points) on 16 vCPUs (AMD EPYC).", "Our DFT code, r²SCAN single point with band energies (16 atoms, 60 k-points, bands at 19 k-points, spin-polarised): 36 s on 4 vCPUs (Intel Xeon).", "Our DFT code, r²SCAN+SOC single point with band energies (16 atoms, 60 k-points, bands at 19 k-points, with a search for the band edges over many further k-points): 9.5 min on 4 vCPUs (Intel Xeon).", "Together these used 14 vCPU-hours."]}}